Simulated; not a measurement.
{"formula": "ZrTiRu", "space_group": "P4/nmm", "property": "plasma frequency and Fermi velocity", "method": {"name": "r²SCAN", "program": "The DFT code and BoltzTraP2 26.3.1", "known_error": "In our tests on 28 metals, its plasma frequencies missed the measured ones by 13% in the median and were mostly too high, most of all in the magnets Fe and FeSn, at 1.7 and 2.6 times the measured."}, "notes": ["BoltzTraP2 interpolated the bands from 462 irreducible k-points. The sums over the Fermi surface are at 300 K, without spin–orbit coupling. The plasma frequency is Drude's, unscreened. All electrons are taken to have one mean free path λ, which isn't calculated. Correlations that make electrons heavier are left out."], "structure": {"origin_choice": 2, "cell": {"a": 3.171, "c": 10.227}, "sites": [["Zr", "2c", 0.25, 0.25, 0.106], ["Ti", "2c", 0.25, 0.25, 0.4126], ["Ru", "2c", 0.25, 0.25, 0.7254]], "relaxed_in": "r²SCAN", "starting_structure": "a calculated one from the Alexandria database"}, "values": {"plasma_frequency_eV": 4.01, "rms_fermi_velocity_1e5_m_per_s": 3.35, "resistivity_times_mean_free_path_1e-16_ohm_m2": 11.0, "lowest_plasma_frequency_eV": 2.68, "highest_plasma_frequency_eV": 4.53, "resistivity_times_mean_free_path_along_best_axis_1e-16_ohm_m2": 8.61, "resistivity_times_mean_free_path_along_worst_axis_1e-16_ohm_m2": 25.1}, "ground_state": {"method": "r²SCAN", "program": "dft", "energy_above_hull_meV_per_atom": 93, "magnetic_order": "none"}, "notes_on_the_results": {"notes": ["The plasma frequency is 4.53 eV in the ab plane and 2.68 along c, with a root mean square of 4.01. On their own k-mesh, these sums have 0.94 states per eV and atom at the Fermi level.", "The resistivity times λ is 8.61 × 10⁻¹⁶ Ω m² in the ab plane and 25.1 along c, with a harmonic mean of 11.0."]}, "run_times": {"this_property": ["r²SCAN single point with band energies, 4 runs (6 atoms, 432 k-points): from 14 s (bands at 84 k-points) to 35 s (bands at 320 k-points) on 4 vCPUs (Intel Xeon), summing to 1.7 min.", "r²SCAN single point with band energies (6 atoms, 432 k-points, bands at 462 k-points): 9 s on 16 vCPUs (Intel Xeon).", "BoltzTraP2, band interpolation and Boltzmann transport, 3 runs (6 atoms, 6 bands): from 4 s (198 irreducible k-points) to 5 s (462 irreducible k-points) on 4 vCPUs (AMD EPYC), summing to 14 s.", "Together these used 10 vCPU-minutes."]}}